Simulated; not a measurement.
{"formula": "Sr2Ag", "space_group": "C2/m", "property": "Bader charges", "method": {"name": "r²SCAN, with Bader's analysis of the density", "program": "our DFT code", "known_error": "In our tests on over 100 crystals, our DFT code's and VASP's mean charges of an element differed by 0.01 e in the median, and by about 0.3 e at most, in perchlorates, where our DFT code's match a calculation with all the electrons."}, "notes": ["Sites are numbered by element in the order of the structure's list, and are given only where an element's atoms differ by 0.05 e or more.", "A Bader charge is not an oxidation state: in a salt it's usually smaller, and in an alloy it also counts how the atoms share the space.", "Our own script averages the atoms' charges, and gives any maximum of the density on a bond between two like atoms of a non-metal or metalloid to those atoms.", "Electrons between the atoms, as in an electride, count as an atom's unless the density has a maximum there."], "caution": "The crystal's structure or ground state is in some doubt; see the notes after the results.", "structure": {"cell": {"a": 14.457, "b": 4.364, "c": 9.555, "beta": 127.37}, "sites": [["Sr", "4i", 0.0801, 0, 0.38], ["Sr", "4i", 0.3243, 0, 0.9147], ["Ag", "4i", 0.3879, 0, 0.326]], "relaxed_in": "r²SCAN", "starting_structure": "a calculated one from the Alexandria database"}, "values": {"mean_charges_e": {"Sr": 0.9, "Ag": -1.8}, "charges_of_unlike_sites_e": {"Sr1": 1.05, "Sr2": 0.75}, "mean_basin_volumes_Å3": {"Sr": 34.6, "Ag": 50.6}}, "ground_state": {"method": "r²SCAN", "program": "our DFT code", "energy_above_hull_meV_per_atom": 7, "magnetic_order": "none"}, "notes_on_the_results": {"notes": ["The remaining notes are on the crystal's structure and ground state.", "Learned potentials relaxed some other structures of this formula and put them higher, and DFT didn't calculate them, so one may still be lower."]}, "run_times": {"this_property": ["Our DFT code, r²SCAN single point with Bader charges (6 atoms, 432 k-points): 10 s on 16 vCPUs (AMD EPYC)."]}}